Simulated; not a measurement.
{"material": "amorphous Y₃₅Si₃₀B₂₀Al₁₅ oxide", "nominal_atomic_percent": {"Al": 5.66, "B": 7.55, "O": 62.26, "Si": 11.32, "Y": 13.21}, "how_its_cells_were_made": "The learned potential PET-MAD-S 1.6 cooled 6 melts of about 98 atoms (starting temperature 4200 to 4500 K) at 120 K/ps, with its pressure corrected to DFT's, to 45% of their starting temperature, and then to 300 K in a few ps. VASP, in r²SCAN+rVV10 without spin, then relaxed each glass's atoms and volume at 0 K. Springs kept the hot anions from pairing. So fast a quench leaves more disorder than a real glass has, and the composition may really crystallise or unmix.", "cell": "Number 2 of 6. One cell's values scatter about the glass's.", "atoms_in_the_cell": {"Al": 5, "B": 8, "O": 61, "Si": 11, "Y": 13}, "structure": {"method": "A learned potential's quench, last relaxed in r²SCAN+rVV10 by our DFT code.", "cubic_cell_side_angstrom": 10.756, "positions_angstrom": {"Al": [[0.28, 2.76, 10.69], [1.76, 9.18, 2.29], [0.67, 2.7, 7.56], [9.37, 4.68, 6.59], [5.81, 10.43, 10.21]], "B": [[3.84, 7.46, 8.56], [2.57, 1.02, 2.92], [5.99, 3.21, 3.87], [9.72, 6.29, 4.74], [7.1, 5.2, 8.09], [1.21, 6.67, 0.09], [6.94, 9.79, 5.22], [3.78, 0.05, 1.05]], "O": [[3.34, 7.64, 7.26], [0.41, 6.29, 1.12], [7.94, 7.61, 1.83], [9.06, 6.33, 5.94], [5.58, 6.26, 2.57], [3.17, 1.17, 1.71], [2.36, 5.0, 4.76], [2.69, 9.69, 0.85], [8.36, 10.04, 1.22], [8.5, 4.68, 2.96], [3.99, 4.89, 1.13], [5.49, 3.83, 5.0], [0.14, 1.35, 1.14], [7.78, 1.64, 8.08], [4.42, 6.3, 8.91], [8.43, 2.09, 1.71], [1.69, 3.57, 0.74], [4.02, 10.22, 7.22], [5.63, 3.52, 2.59], [10.21, 1.52, 7.04], [1.19, 7.99, 10.34], [6.87, 9.77, 3.82], [1.35, 7.41, 5.11], [2.12, 5.83, 10.23], [9.33, 10.11, 8.37], [6.73, 2.09, 4.11], [4.27, 8.73, 5.0], [5.02, 1.71, 7.46], [2.0, 2.02, 6.62], [7.63, 8.88, 5.89], [3.43, 4.56, 7.19], [1.23, 2.5, 9.17], [4.13, 0.29, 10.38], [5.94, 4.36, 8.16], [9.71, 0.52, 3.48], [6.76, 4.72, 0.58], [10.47, 5.07, 4.61], [9.9, 7.1, 3.71], [10.46, 2.85, 3.33], [7.21, 6.49, 8.26], [8.15, 4.34, 7.77], [9.68, 1.45, 9.73], [1.61, 10.34, 9.33], [9.67, 3.93, 10.74], [3.72, 3.78, 9.61], [3.67, 8.45, 9.47], [2.01, 10.56, 3.35], [2.73, 7.78, 2.65], [2.41, 1.98, 3.87], [10.35, 9.51, 5.24], [6.32, 0.13, 5.91], [6.27, 8.87, 0.12], [8.78, 3.47, 5.39], [8.84, 8.18, 10.17], [6.21, 10.16, 8.52], [4.84, 10.27, 1.86], [0.21, 4.36, 7.23], [1.89, 9.63, 6.2], [0.15, 7.77, 7.32], [0.1, 9.14, 1.87], [6.55, 1.11, 0.11]], "Si": [[4.38, 4.75, 8.45], [9.43, 3.92, 3.96], [5.55, 4.93, 1.69], [9.21, 0.94, 8.23], [0.62, 8.56, 6.0], [7.78, 8.61, 0.58], [2.83, 4.45, 0.11], [9.84, 1.65, 2.34], [5.51, 0.15, 7.31], [3.42, 9.03, 6.29], [2.35, 9.14, 10.09]], "Y": [[8.88, 5.69, 1.11], [4.95, 8.26, 2.96], [1.74, 5.9, 6.64], [3.38, 3.27, 5.3], [8.6, 8.13, 7.72], [3.01, 1.31, 8.72], [10.25, 10.06, 10.61], [1.41, 6.19, 3.23], [6.74, 0.77, 2.28], [9.12, 9.09, 3.28], [6.88, 2.64, 6.37], [7.8, 2.77, 10.33], [0.7, 0.73, 5.03]]}}, "density": {"method": "The volume that VASP's r²SCAN+rVV10 gave after the learned potential's quench.", "known_error": "It was 4% from the measured density (root mean square) in 45 oxide glasses and dense films.", "g_per_cm3": 3.55}, "thermal_conductivity": {"method": "Calculated by the harmonic theory of Allen and Feldman, in r²SCAN+rVV10 without spin, by our plane-wave PAW DFT code. That relaxed the cell's atoms again at its volume, to 0.003 eV/Å, and found its force constants by perturbation theory, at 500 eV and Γ. They were interpolated to 4×4×4 wavevectors, with the long-ranged forces of the Born charges. A mode's diffusivity sums its couplings to the others by the heat flux, and we gave that sum's delta function a Gaussian's standard deviation of 1.4 meV, which is four spacings of the lower half of the modes. The modes have Bose–Einstein statistics, and the structure is frozen at every temperature. Anharmonicity, the long free paths of sound waves, any electrons' heat and a film's interfaces are left out.", "known_error": "It usually reads low, and it failed its check on films. For about 55 bulk oxide glasses at room temperature, it gave a median 0.8 of the measured value, and 0.65 to 1.1 for eight in ten. About a quarter of those were measured as diffusivities, which we multiplied by our own heat capacities. For 19 oxide and nitride films the median was 0.8 too, but that range was 0.5 to 1.6, and it predicted the changes between one laboratory's films no better than assuming none. In–Zn and In–Ga–Zn oxides read 0.45 to 0.75, and no oxide of Hf or Zr could be checked. Other temperatures are nearly unchecked, and the cold values can be much lower still, as Si₃N₄'s was at 100 K.", "at_300_k_w_per_m_k": 0.694, "along_x_y_and_z_at_300_k_w_per_m_k": [0.684, 0.67, 0.728], "by_temperature_w_per_m_k": {"100 K": 0.383, "150 K": 0.512, "200 K": 0.596, "250 K": 0.653, "300 K": 0.694, "400 K": 0.747, "500 K": 0.779, "600 K": 0.799}}, "dielectric_response": {"method": "Perturbation theory in r²SCAN+rVV10 by our DFT code, on a shifted 2×2×2 mesh, with the ions' part from the harmonic modes at Γ. One soft mode can dominate that part in a cell.", "known_error": "These weren't themselves checked against measurements. In 356 oxide cells both constants were a median 2% above those of a method in VASP, whose static constant erred by about 25% against measured oxides. That one was 1.6 to 1.8 times too high for five of nine films with much La or Zr, and only 0.4 to 0.6 of the four highest measured constants, those of Nb₂O₅, SrTa₂O₆, LaLuO₃ and a bismuth borate.", "electronic_dielectric_constant": 2.92, "static_dielectric_constant": 9.91, "mean_born_charges_e": {"Al": 2.7, "B": 2.25, "O": -1.87, "Si": 3.17, "Y": 3.67}}, "run_times": ["r²SCAN+rVV10 relaxation, perturbation theory with a field and Allen–Feldman sums in our DFT code (98 atoms): 504 s on 16 vCPUs (AMD EPYC)."]}